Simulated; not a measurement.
{"formula": "NbNi8Pt3", "space_group": "P3m1", "property": "magnetic ground state among collinear orders", "method": {"name": "r²SCAN", "program": "dft", "known_error": "On metals of V to Ni other than oxides and halides in our tests, it told rightly whether a magnet has a net moment or is an antiferromagnet in 82 of 96, made strong magnets' net moments 14% too large on average, and gave moments to 13 of 22 that have no magnetic order. Its competing phases and elements may have used any of our builds. Put on one zero, their energies agreed within 0.13 meV per atom in nine of ten, but about one magnetic run in fifty ended in another state."}, "notes": ["The moments are spins alone, and a site's is that within a sphere whose radius is about 0.4 of its atom's shortest bond.", "A label such as Ni1 counts that element's sites, in the structure's order.", "The values with spin–orbit coupling rest on a further run, with no atom moved and the spins started along c. All the others leave it out.", "Moments that are too large can reverse the polarisation's sign, as they do in iron.", "In our tests r²SCAN made most magnetic metals' net moments too large, a few by over half. A weak moment can be several times too large, and even a large one may not be real."], "caution": "Some of these results are doubtful; see the notes after them.", "values": {"magnetic_order": "ferromagnetic", "kind_of_order_is_decided_in_this_method": true, "net_moment_μB_per_formula_unit": 4.64, "magnetisation_T": 0.37, "site_moments_μB": {"Nb": -0.08, "Ni1": 0.59, "Ni2": 0.79, "Ni3": 0.59, "Ni4": 0.57, "Pt1": 0.09, "Pt2": 0.05, "Pt3": 0.15}, "spin_polarisation_at_fermi_level_percent": -34, "with_spin_orbit": {"sizes_of_spin_moments_μB": {"Ni": {"from": 0.56, "to": 0.79}, "Pt": 0.1}, "net_spin_moment_μB_per_formula_unit": 4.66}, "without_it_on_the_same_k_points": {"sizes_of_spin_moments_μB": {"Ni": {"from": 0.57, "to": 0.8}, "Pt": {"from": 0.06, "to": 0.16}}, "net_spin_moment_μB_per_formula_unit": 4.73}, "list_of_orders": [{"order": "parallel spins", "energy_meV_per_magnetic_atom": 0}, {"order": "spins opposed in none of the Ni3–Ni3 pairs at 2.32 Å, none of the Ni4–Ni4 pairs at 2.31 Å, all of the Ni1–Ni4 pairs at 2.37 Å and none of the Ni2–Ni3 pairs at 2.37 Å", "energy_meV_per_magnetic_atom": 7.1}, {"order": "spins opposed in none of the Ni3–Ni3 pairs at 2.32 Å, none of the Ni4–Ni4 pairs at 2.31 Å, none of the Ni1–Ni4 pairs at 2.37 Å and all of the Ni2–Ni3 pairs at 2.37 Å", "energy_meV_per_magnetic_atom": 14.6}]}, "structure": {"cell": {"a": 4.707, "c": 7.596}, "sites": [["Nb", "1a", 0, 0, 0], ["Ni", "1b", "1/3", "2/3", 0.0705], ["Ni", "1b", "1/3", "2/3", 0.5727], ["Ni", "3d", 0.1639, 0.8361, 0.3189], ["Ni", "3d", 0.5027, 0.4973, 0.8173], ["Pt", "1a", 0, 0, 0.6327], ["Pt", "1c", "2/3", "1/3", 0.1236], ["Pt", "1c", "2/3", "1/3", 0.5019]], "relaxed_in": "r²SCAN", "starting_structure": "a calculated one from the Alexandria database"}, "ground_state": {"method": "r²SCAN", "program": "dft", "energy_above_hull_meV_per_atom": 81}, "notes_on_the_results": {"notes": ["By their coarse meshes of k-points, the list's energies can be several meV off.", "The polarisation is averaged over about 0.1 eV, and is negative since it favours the minority spin.", "This is the lowest state found from 20 collinear starts. The list's distances and energies, per Ni, are from rougher runs with fewer k-points, on the structure relaxed from parallel spins. With the two compared states relaxed and with the full k-points, the best other state lies 6.8 meV per Ni higher. The list leaves out further states, from +18.5 up."]}}